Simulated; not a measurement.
{"formula": "Na2Be2F7", "space_group": "C2/m", "property": "electric field gradients and quadrupole couplings", "method": {"name": "r²SCAN", "program": "dft", "known_error": "In our tests on 74 crystals, none a known magnet or with a U, 83 quadrupole couplings lay typically 10% from the measured ones, but small ones can be far off, and in four salts with nearly degenerate d orbitals Fe's Mössbauer splittings were mostly 1.6 to 3 times too large."}, "notes": ["The gradients are for atoms at rest. Vzz is the tensor's principal value of largest size. A coupling is the size of eQVzz/h, for the isotope's tabulated quadrupole moment Q (Stone, IAEA, INDC(NDS)-0833, 2021). A site's number counts its element's sites in the structure's order.", "The gradients are those of the magnetic state, whose order, uneven filling of the orbitals or slight distortion can give a site a gradient or an asymmetry that the structure's symmetry forbids. Where it makes a site's atoms differ, the largest is given. An NQR line leaves out the hyperfine field of that order, which would split it.", "The remaining notes are on the crystal's structure and ground state.", "Where the moments lie on non-metals, the gap in r²SCAN can be far narrower than a hybrid functional's.", "r²SCAN can choose the wrong magnetic order, or give one to a crystal that really has none."], "caution": "Some of these results are doubtful; see the notes after them.", "structure": {"cell": {"a": 6.542, "b": 9.635, "c": 4.531, "beta": 98.3}, "sites": [["Na", "4g", 0, 0.2995, 0], ["Be", "4i", 0.1972, 0, 0.3448], ["F", "2c", 0, 0, 0.5], ["F", "4i", 0.3911, 0, 0.6319], ["F", "8j", 0.2186, 0.1328, 0.1797]], "relaxed_in": "r²SCAN", "starting_structure": "a calculated one from the Alexandria database"}, "values": {"sites": {"Na": {"Vzz_1e21_V_per_m2": -1.44, "asymmetry": 0.93, "Vzz_axis": "at 23° to its shortest bond (to F)", "isotope": "23Na", "quadrupole_coupling_size_MHz": 3.63, "highest_NQR_line_MHz": 2.06}, "Be": {"Vzz_1e21_V_per_m2": -0.48, "asymmetry": 0.94, "isotope": "9Be", "quadrupole_coupling_size_MHz": 0.615, "highest_NQR_line_MHz": 0.351}, "F1": {"Vzz_1e21_V_per_m2": 11.0, "asymmetry": 0.24}, "F2": {"Vzz_1e21_V_per_m2": 22.9, "asymmetry": 0.39}, "F3": {"Vzz_1e21_V_per_m2": 5.55, "asymmetry": 0.19}}}, "ground_state": {"method": "r²SCAN", "program": "dft", "energy_above_hull_meV_per_atom": 63, "magnetic_order": "ferromagnetic", "kind_of_order_is_decided_in_this_method": false}, "notes_on_the_results": {"notes": ["Where the asymmetry is near 1, Vzz's sign and axis say little.", "The remaining notes are on the crystal's structure and ground state.", "The crystal's relaxation moved far from the starting structure.", "The magnetic order is undecided, since the lowest states are too close to rank with confidence.", "The gap depends on the order: in r²SCAN and on the same k-points, another state, with opposed spins and no net moment, has a gap that is 0.11 eV wider."]}, "run_times": {"this_property": ["r²SCAN single point with electric field gradients (11 atoms, 288 k-points, spin-polarised): 12 s on 16 vCPUs (Intel Xeon)."]}}